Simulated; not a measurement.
{"formula": "TiCr3Al2C2", "space_group": "P3m1", "property": "Bader charges", "method": {"name": "r²SCAN, with Bader's analysis of the density", "program": "our DFT code", "known_error": "In our tests on over 100 crystals, our DFT code's and VASP's mean charges of an element differed by 0.01 e in the median, and by about 0.3 e at most, in perchlorates, where our DFT code's match a calculation with all the electrons."}, "notes": ["Sites are numbered by element in the order of the structure's list, and are given only where an element's atoms differ by 0.05 e or more.", "A Bader charge is not an oxidation state: in a salt it's usually smaller, and in an alloy it also counts how the atoms share the space.", "Our own script averages the atoms' charges, and gives any maximum of the density on a bond between two like atoms of a non-metal or metalloid to those atoms.", "Electrons between the atoms, as in an electride, count as an atom's unless the density has a maximum there.", "The remaining notes are on the crystal's structure and ground state.", "r²SCAN puts the magnetic metals Cr, Fe and Co too low in energy beside many of their compounds, so one that has been made can seem unstable, most of all where that element is among its competing phases.", "r²SCAN can give a metal moments that are too large, or that the real one lacks, and can choose the wrong order."], "caution": "The crystal's structure or ground state is in some doubt; see the notes after the results.", "structure": {"cell": {"a": 2.902, "c": 13.006}, "sites": [["Ti", "1a", 0, 0, 0], ["Cr", "1a", 0, 0, 0.3355], ["Cr", "1b", "1/3", "2/3", 0.5004], ["Cr", "1b", "1/3", "2/3", 0.8244], ["Al", "1a", 0, 0, 0.6615], ["Al", "1b", "1/3", "2/3", 0.1765], ["C", "1c", "2/3", "1/3", 0.4169], ["C", "1c", "2/3", "1/3", 0.9054]], "relaxed_in": "r²SCAN", "starting_structure": "a calculated one from the Materials Project"}, "values": {"mean_charges_e": {"Ti": 1.36, "Cr": 0.62, "Al": 0.03, "C": -1.64}, "charges_of_unlike_sites_e": {"Cr1": 0.54, "Cr2": 0.62, "Cr3": 0.7, "Al1": 0.22, "Al2": -0.17, "C1": -1.54, "C2": -1.74}, "mean_basin_volumes_Å3": {"Ti": 9.8, "Cr": 11.3, "Al": 15.5, "C": 10.2}}, "ground_state": {"method": "r²SCAN", "program": "our DFT code", "energy_above_hull_meV_per_atom": 96, "magnetic_order": "antiferromagnetic"}, "notes_on_the_results": {"notes": ["The remaining notes are on the crystal's structure and ground state.", "In its magnetic order, a distortion strains the crystal by up to 0.6% and shifts atoms by up to 0.03 Å, which is averaged out in the structure that is given."]}, "run_times": {"this_property": ["Our DFT code, r²SCAN single point with Bader charges (16 atoms, 440 k-points, spin-polarised): 54 s on 16 vCPUs (AMD EPYC)."]}}